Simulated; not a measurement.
{"step": "Hf(N(CH3)2)3(NH2)(Cp)* → Hf(N(CH3)2)3(Cp)* + NH2*", "abbreviations": {"Cp": "cyclopentadienyl, C5H5"}, "face": "HfN(100)", "about": "Part of a network of reactions for the thermal atomic layer deposition of HfN on itself. The slab was cut from the crystal at rev-vdW-DF2's lattice (a = 4.529 Å), and is 6.9 Å thick, with its lowest 50% of atoms held and Hf and N outermost. In rev-vdW-DF2 it had the lowest surface energy of 6 endings with the film's own formula, of 6 low-index faces that aren't polar, each in its smallest cell. In rev-vdW-DF2's tests of this slab with Cl, CO and an adatom, a finer k-mesh than the energies' moved an energy of adsorption by up to 0.02 eV (1.1%), a wider cell (where the site was the same) by 0.01 eV (0.6%), and more held layers by 0.07 eV (3.0%), where the percentages are of those energies' mean size. Its low work function can bring the program's warning of density in the vacuum, but 7.5 Å more vacuum moved the energies of NH₃, NH₂ and Br by at most 0.001 eV (0.1% of their binding). Vibrations are taken on a rigid slab, so by the reduced mass the stretch of a bond to one of its N, other than H's, can be a quarter or more too low.", "method": "Plane-wave PAW DFT in our DFT code. rev-vdW-DF2 made the structures and vibrations, from starts that learned potentials proposed, and r²SCAN+rVV10, optB88-vdW and RPBE are single points on those structures. optB88-vdW is close kin to rev-vdW-DF2, so their agreement shows little, and RPBE has no dispersion, so it binds large fragments too weakly. A star marks what is adsorbed. Each fragment is alone in its cell on a clean face, where a film that grows is crowded and rough. Energies are electronic, with no zero-point energy unless they say so. The slab is Hf60N60, with its lowest 60 atoms held, in a cell of 1.54 nm² by 25 Å, with a dipole correction. Its k-mesh is 2×2 shifted for structures and 3×3 shifted for energies, which are extrapolated from a Gaussian smearing of 0.2 eV. Each energy had a search for lower electronic states. rev-vdW-DF2's also tested for a magnet, and the other methods have spin only where it found one. Wavenumbers are with the slab held still, so by the reduced mass the stretch of a bond to one of its atoms is too low, by up to about half where that atom is much the lighter. Reactants and products are each at their lowest found, and apart, from runs that aren't among those timed here. For a metal complex that any cycle doses, a whole silane, H2, O2, O3 and N2O, that is only among the forms in which it lands from the gas. Atoms count as bonded within 1.22 times the sum of their covalent radii plus 0.1 Å, and hollows of different stacking aren't told apart.", "search": "The learned potential PET-MAD began 36 scans and 80 guesses with the bonds half made, and refined the lowest, which it also tried at 24 other places. Another learned potential climbed from 32 copies of the lowest tops. DFT tried 2 of the lowest paths, and a lower one may exist. Moves between sites and conformers are taken to be faster than the step. One calculator jumped between all these structures, which is the likely cause of any warning on its trajectory's energy.", "known_errors": ["Against 15 barriers of small molecules on Ru, Rh, Ir and NiAl, derived from measurements (three are those of functionals that match molecular beams, one of them RPBE), the mean absolute error was 0.41 eV (46% of the mean size) in rev-vdW-DF2, 0.50 (55%) in r²SCAN+rVV10, 0.35 (39%) in optB88-vdW and 0.16 (18%) in RPBE. On average rev-vdW-DF2 put the 7 from the gas 0.56 eV (77%) too low, the 5 splittings on the surface 0.29 eV (31%) too low and the 3 recombinations 0.28 eV (22%) too high. In rev-vdW-DF2, 29 differences between them of over 0.2 eV (0.87 on average) were 58% off, and 86% had the right sign. So rev-vdW-DF2 missed our pass mark (0.2 eV and 25%, with differences under 50% off and 85% right in sign). RPBE met it. Trends between faces are barely tested. No measured case had a halogen, a precursor or a large ligand, or was on Mo or a silicide.", "In all 26 whole reactions that were checked against tabulated enthalpies (of metal halides, carbonyls and RuO₄), all four methods put the way from the gaseous precursor to the film too far uphill, by a mean 1.6 to 1.9 eV a molecule (47% to 57% of the mean size). Their spread doesn't show this error, and how it's shared among the steps is unknown.", "A random 162 steps were searched again on PET-MAD alone, about three times as hard and from another seed. In rev-vdW-DF2 its top was over 0.1 eV lower (about 14% of a typical barrier) in 24, and that much higher in 11. Only 10 of the lower ones were converged saddles that lead to the products, and those were at most 0.5 eV lower.", "As a test of the program alone, VASP made r²SCAN+rVV10 single points on the same structures for 1099 steps of smaller fragments without spin. Its barriers differed from our DFT code's by a mean 0.004 eV (0.6% of their mean size), and by at most 0.03."], "outcome": "On the lowest proposed path DFT couldn't converge this step's saddle, so the barrier is only an estimate, which may be too high or too low. The top is no stationary point: DFT relaxed it with its reacting coordinates held where PET-MAD's path was highest, and with springs on any other bond within the adsorbate that was about to part. ", "reaction_energy_eV": {"rev-vdW-DF2": 0.65, "r²SCAN+rVV10": 0.7, "optB88-vdW": 0.64, "RPBE": 0.5, "range": "0.20 eV, 32% of their mean size (0.06 eV without RPBE)", "signs": "agree"}, "in_rev-vdW-DF2": {"apart": {"Hf(N(CH3)2)3(NH2)(Cp)*": "Hf to 4 Hf and 1 N; N to 1 Hf (×4)", "Hf(N(CH3)2)3(Cp)*": "Hf to 4 Hf and 1 N; N to 1 Hf (×3)", "NH2*": "N to 2 Hf"}, "at_the_top": {"bonds_to_the_slab_Å": {"Hf1–N(s)": [2.31], "Hf1–Hf(s)": [3.21, 3.44, 3.45, 3.67], "N6–Hf(s)": [2.26], "N15–Hf(s)": [2.29], "N24–Hf(s)": [2.32], "N39–Hf(s)": [2.16]}, "own_bonds_Å": {"Hf1–N6": 2.57, "C2–N6": 1.47, "N6–C7": 1.47, "Hf1–N15": 2.41, "C11–N15": 1.48, "N15–C16": 1.47, "Hf1–N24": 2.25, "C20–N24": 1.47, "N24–C25": 1.47, "Hf1–C29": 2.67, "Hf1–C31": 2.61, "C29–C31": 1.42, "Hf1–C33": 2.57, "C31–C33": 1.42, "Hf1–C35": 2.57, "C33–C35": 1.42, "Hf1–C37": 2.65, "C29–C37": 1.4, "C35–C37": 1.42}, "bader_charge_e": -1.31, "bader_charges_e": {"Hf1": 2.03, "C2": 0.3, "N6": -1.18, "C7": 0.3, "C11": 0.3, "N15": -1.19, "C16": 0.3, "C20": 0.29, "N24": -1.19, "C25": 0.29, "C29": -0.12, "C31": -0.16, "C33": -0.14, "C35": -0.18, "C37": -0.12, "N39": -1.28}, "work_function_eV": {"clean": 2.87, "with_it": 2.69}, "d_band_centre_of_the_bonded_atoms_when_clean_eV": 1.44, "largest_move_of_a_slab_atom_Å": 0.32, "wavenumbers_cm-1": "39 57 63 75 91 102 104 112 134 143 143 158 168 177 191 196 208 214 226 233 245 249 272 274 277 287 295 308 332 337 374 420 427 451 455 459 467 493 496 516 526 570 586 589 764 780 801 834 836 879 881 888 894 896 993 998 1003 1009 1026 1045 1048 1053 1061 1064 1070 1075 1080 1097 1101 1111 1142 1178 1181 1187 1251 1347 1359 1368 1374 1378 1381 1387 1393 1401 1410 1415 1416 1423 1431 1435 1437 1445 1447 1449 1462 1468 1472 1489 2634 2720 2746 2797 2846 2875 2886 2899 2902 2904 2912 2929 2954 3008 3013 3049 3080 3119 3138 3143 3159 3175 3195 3339 3467"}}, "notes": ["Whatever has over nine atoms other than H is in a wider cell than the rest. Each energy is taken against its own cell's clean slab."], "run_times": ["a search for a fragment's poses with the learned potential PET-MAD (161 atoms): 2,799 s on 16 vCPUs (Intel Xeon).", "a search for a step's saddles with the learned potential PET-MAD (161 atoms): 6,634 s on 16 vCPUs (AMD EPYC).", "a run of our DFT code that needed more memory, 9 runs (120 to 161 atoms): 591 to 16,728 s each on 16 vCPUs (AMD EPYC, Intel Xeon).", "rev-vdW-DF2 search for a saddle and its ends in our DFT code, with the learned potential PET-MAD choosing the steps (161 atoms): 19,064 s on 32 vCPUs (Intel Xeon).", "rev-vdW-DF2 relaxation of a slab in our DFT code (120 atoms): 125 s on 16 vCPUs (AMD EPYC).", "rev-vdW-DF2 single point on a slab in our DFT code, with a search for lower electronic states, 2 runs (120 to 161 atoms): 684 to 928 s each on 32 vCPUs (AMD EPYC).", "r²SCAN+rVV10 single point on a slab in our DFT code, with a search for lower electronic states, 2 runs (120 to 161 atoms): 788 to 899 s each on 16 vCPUs (Intel Xeon).", "optB88-vdW single point on a slab in our DFT code, with a search for lower electronic states, 2 runs (120 to 161 atoms): 219 to 343 s each on 16 vCPUs (AMD EPYC, Intel Xeon).", "RPBE single point on a slab in our DFT code, with a search for lower electronic states, 2 runs (120 to 161 atoms): 145 to 162 s each on 16 vCPUs (AMD EPYC).", "rev-vdW-DF2 single point on a slab in our DFT code, with a search for lower electronic states (120 atoms): 70 s on 16 vCPUs (AMD EPYC).", "searches for saddles and their ends with a learned potential, and not DFT (161 atoms): 22 s on one shared H100.", "rev-vdW-DF2 search for a saddle and its ends in our DFT code, with the learned potential PET-MAD choosing the steps (161 atoms): 2,742 s on 16 vCPUs (Intel Xeon).", "rev-vdW-DF2 force constants of an adsorbate by finite differences in our DFT code, 7 runs (161 atoms): 1,430 to 3,467 s each on 32 vCPUs (AMD EPYC, Intel Xeon)."]}